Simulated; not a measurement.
{"formula": "Zr2RuGe2", "space_group": "C2/m", "property": "relaxed structure and formation energy", "method": {"name": "r²SCAN", "program": "dft", "known_error": "On alloys and other crystals with few anions or none in our tests, it missed measured formation enthalpies by 0.05 eV per atom and volumes by 1.5% on average. Its competing phases and elements may have used any of our builds. Put on one zero, their energies agreed within 0.13 meV per atom in nine of ten, but about one magnetic run in fifty ended in another state."}, "notes": ["A learned potential took the relaxation's first steps, and DFT finished it. No distortion of lower symmetry was looked for, except any that an order of spins or orbitals brings, so the crystal may be unstable against one.", "The hull is built from a list of measured and predicted phases of these elements, in the same method. Most of those were relaxed by a learned potential and then loosely by DFT, which in a few left the potential's cell as it was.", "In our tests the cohesive energies of 22 transition metals missed by 0.4 eV per atom on average, and a compound carries its elements' errors in proportion.", "The states at the Fermi level are averaged over about 0.1 eV.", "A label such as Zr1 counts that element's sites, in the structure's order.", "The formation energy is relative to ω-Zr (lower in r²SCAN than its usual form), hcp Ru and diamond Ge.", "Our list of phases has no other structure of this formula, so none was compared."], "values": {"formation_energy_eV_per_atom": -0.803, "energy_above_hull_meV_per_atom": 60, "cohesive_energy_eV_per_atom": 5.89, "band_gap_eV": 0.0, "states_at_fermi_level_per_eV_per_atom": 0.36, "unenhanced_sommerfeld_coefficient_mJ_per_K2_per_mol_of_atoms": 0.84, "density_g_per_cm3": 7.98, "volume_Å3_per_atom": 17.84, "magnetic_order": "none", "dimensions_of_bonding": 3, "is_polar": false, "nearest_neighbours_Å": {"Ru–Ge": 2.39, "Zr–Ge": 2.77}, "neighbours": {"Zr1": "7 Ge at 2.77 to 3.29 Å, 4 Ru (2 at 2.90, 1 at 2.95 and 1 at 3.10 Å) and 5 Zr at 3.39 to 3.64 Å", "Zr2": "6 Ge at 2.77 to 3.01 Å, 2 Ru at 3.22 Å and 7 Zr at 3.28 to 3.64 Å", "Ru": "4 Ge (2 at 2.39, 1 at 2.48 and 1 at 2.53 Å), 6 Zr at 2.90 to 3.22 Å and 2 Ru at 3.04 Å", "Ge1": "3 Ru (2 at 2.39 and 1 at 2.48 Å), 1 Ge at 2.56 Å and 5 Zr (1 at 2.77, 2 at 2.91 and 2 at 2.99 Å)", "Ge2": "1 Ru at 2.53 Å, 1 Ge at 2.63 Å and 7 Zr at 2.77 to 3.01 Å"}, "lowest_mixture_of_other_formulas": [{"formula": "ZrRuGe", "space_group": "Ima2", "share_of_atoms": 0.6, "formation_energy_eV_per_atom": -0.854, "structure_is_from": "the Materials Project"}, {"formula": "ZrGe", "space_group": "Pnma", "share_of_atoms": 0.4, "formation_energy_eV_per_atom": -0.875, "structure_is_from": "the Materials Project"}], "energy_above_that_mixture_meV_per_atom": 60}, "structure": {"cell": {"a": 10.194, "b": 4.093, "c": 9.69, "beta": 118.06}, "sites": [["Zr", "4i", 0.0021, 0, 0.326], ["Zr", "4i", 0.1822, 0, 0.1], ["Ru", "4i", 0.2786, 0, 0.627], ["Ge", "4i", 0.3578, 0, 0.4216], ["Ge", "4i", 0.4766, 0, 0.1224]], "relaxed_in": "r²SCAN", "before_relaxation": {"source": "a calculated one from the Alexandria database", "space_group": "C2/m", "cell": {"a": 10.253, "b": 4.117, "c": 9.721, "beta": 117.88}, "sites": [["Zr", "4i", 0.0015, 0, 0.3259], ["Zr", "4i", 0.1817, 0, 0.0999], ["Ru", "4i", 0.2792, 0, 0.6282], ["Ge", "4i", 0.358, 0, 0.4208], ["Ge", "4i", 0.4756, 0, 0.1221]]}}, "notes_on_the_results": {"notes": ["No lower state came from starting with parallel or opposed spins."]}, "run_times": {"relaxation_and_ground_state": ["The learned potential PET-MAD, first guess at the structure, which DFT may not use (10 atoms): 11 s on 4 vCPUs (Intel Xeon).", "r²SCAN single point, 3 runs (10 atoms): from 13 s (200 k-points, light settings) to 17 s (64 k-points, spin-polarised) on 4 vCPUs (Intel Xeon), summing to 44 s.", "r²SCAN single point, 9 runs: from 5 s (10 atoms, 200 k-points, spin-polarised, light settings) to 29 s (20 atoms, 100 k-points, spin-polarised, light settings) on 16 vCPUs, summing to 2.4 min.", "r²SCAN relaxation (10 atoms, 240 k-points, 5 steps): 9 s on 16 vCPUs (AMD EPYC).", "r²SCAN single point with band energies (10 atoms, 288 k-points, bands at 346 k-points): 11 s on 16 vCPUs (AMD EPYC).", "Together these used 47 vCPU-minutes."]}}